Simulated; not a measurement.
{"formula": "NdPO4", "space_group": "P2_1/c", "property": "the elastic constants, and the bulk, shear and Young's moduli", "method": {"name": "small strains, starting from the crystal as relaxed in optB86b-vdW", "program": "VASP 6.6.1", "run_in": "optB86b-vdW", "as_run": ["VASP strained the relaxed crystal, in optB86b-vdW."], "in_general": "The cell is strained slightly along each independent direction, its atoms are relaxed, and the elastic constants are read from the stresses, in the ground state's own method and magnetic order. The moduli are Hill's means for a dense polycrystal at 0 K. They say how a perfect crystal gives at first, and nothing of when it yields or breaks. Our DFT code, VASP or ABINIT gives the forces and stresses, and our own scripts fit the constants to them. Outside our DFT code they also relax the atoms, and they correct VASP's stress for its cutoff.", "caveats": ["Our PAW files hold the 4f electrons of Nd in the core, as those of a trivalent ion, so its 4f moments and levels are left out unless a method treats that shell by name."]}, "notes": ["VASP strained the relaxed crystal, in optB86b-vdW."], "values": {"bulk_modulus_in_GPa": 123, "shear_modulus_in_GPa": 61, "Young's_modulus_in_GPa": 157}, "structure": {"cell": {"a": 6.416, "b": 6.982, "c": 8.156, "beta": 126.27}, "sites": [["Nd", "4e", 0.1814, 0.1574, 0.2815], ["P", "4e", 0.3107, 0.6625, 0.1971], ["O", "4e", 0.117, 0.6661, 0.618], ["O", "4e", 0.1916, 0.5044, 0.2513], ["O", "4e", 0.3366, 0.6055, 0.026], ["O", "4e", 0.4095, 0.2124, 0.1236]], "relaxed_in": "optB86b-vdW", "starting_structure": "a measured one from the Crystallography Open Database"}, "notes_on_the_results": {"notes": ["Elastic constants in GPa (atoms relaxed under strains of about 1%, x along a and y in the plane of a and b): C₁₁ = 265, C₁₂ = 69.6, C₁₃ = 72.6, C₂₂ = 232, C₂₃ = 73.6, C₃₃ = 202, C₄₄ = 55.9, C₅₅ = 50.3, C₆₆ = 52.4, C₁₅ = −0.2, C₂₅ = −18.8, C₃₅ = −15.5, C₄₆ = −14.6.", "A polycrystal, by Hill's mean: bulk modulus 123 GPa, shear modulus 60.9 GPa, Young's modulus 157 GPa, Poisson's ratio 0.29."]}, "run_times": {"this_calculation": ["The learned potential PET-OMat, finite-difference Hessian to precondition DFT's relaxation, 9 runs (24 atoms): 14 to 18 s each on 4 vCPUs (AMD EPYC), summing to 2.3 min.", "VASP, optB86b-vdW relaxation in a fixed cell for the elastic constants, 9 runs (24 atoms, 72 k-points): from 2.8 min (2 steps) to 10 min (3 steps) on 32 vCPUs, summing to 55 min.", "Together these used 29 vCPU-hours."]}}